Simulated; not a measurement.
{"formula": "NiZr3S6", "space_group": "P-31c", "property": "relaxed structure and formation energy", "method": {"name": "r²SCAN", "program": "dft", "known_error": "On magnetic metals in our tests, it missed measured formation enthalpies by 0.08 eV per atom and volumes by 2% on average. Its competing phases and elements may have used any of our builds. Put on one zero, their energies agreed within 0.13 meV per atom in nine of ten, but about one magnetic run in fifty ended in another state."}, "notes": ["A learned potential took the relaxation's first steps, and DFT finished it. No distortion of lower symmetry was looked for, except any that an order of spins or orbitals brings, so the crystal may be unstable against one.", "The hull is built from a list of measured and predicted phases of these elements, in the same method. Most of those were relaxed by a learned potential and then loosely by DFT, which in a few left the potential's cell as it was.", "In our tests the cohesive energies of 22 transition metals missed by 0.4 eV per atom on average, and a compound carries its elements' errors in proportion.", "The states at the Fermi level are averaged over about 0.1 eV.", "A label such as Zr1 counts that element's sites, in the structure's order.", "Through its 6 S, Ni shares faces with 2 Zr, and corners with 12 Zr. Through its 6 S, Zr1 shares edges with 6 Zr, and corners with 6 Ni. Through its 6 S, Zr2 shares a face with 1 Ni, edges with 6 Zr, and corners with 3 Ni.", "Without a U, r²SCAN can turn an insulating sulfide or selenide with moments into a metal, as r²SCAN did GaV₄S₈ in our tests, though most such metals had no gap in HSE06 either.", "r²SCAN can give a metal moments that are too large, or that the real one lacks, and can choose the wrong order."], "caution": "Some of these results are doubtful; see the notes after them.", "values": {"formation_energy_eV_per_atom": -1.573, "energy_above_hull_meV_per_atom": 61, "cohesive_energy_eV_per_atom": 5.52, "band_gap_eV": 0.0, "states_at_fermi_level_per_eV_per_atom": 0.34, "unenhanced_sommerfeld_coefficient_mJ_per_K2_per_mol_of_atoms": 0.81, "density_g_per_cm3": 4.42, "volume_Å3_per_atom": 19.7, "magnetic_order": "antiferromagnetic", "kind_of_order_is_decided_in_this_method": true, "net_moment_μB_per_formula_unit": 0.0, "dimensions_of_bonding": 3, "is_polar": false, "nearest_neighbours_Å": {"Ni–S": 2.45, "Zr–S": 2.55}, "neighbours": {"Ni": "6 S at 2.45 Å and 2 Zr at 3.04 Å [NiS₆ octahedron]", "Zr1": "6 S at 2.59 Å [ZrS₆ octahedron]", "Zr2": "6 S (3 at 2.55 and 3 at 2.60 Å) and 1 Ni at 3.04 Å [ZrS₆ octahedron, angles 84 to 93°]", "S": "1 Ni at 2.45 Å and 3 Zr (1 at 2.55, 1 at 2.59 and 1 at 2.60 Å)"}, "shortest_distances_of_other_pairs_Å": {"Zr–Zr": 3.61}, "lowest_mixture_of_other_formulas": [{"formula": "NiZr2S4", "space_group": "Cm", "share_of_atoms": 0.7, "formation_energy_eV_per_atom": -1.567, "structure_is_from": "the Materials Project"}, {"formula": "ZrS2", "space_group": "P-3m1", "share_of_atoms": 0.3, "formation_energy_eV_per_atom": -1.793, "structure_is_from": "the Materials Project"}], "energy_above_that_mixture_meV_per_atom": 61}, "structure": {"cell": {"a": 6.252, "c": 11.643}, "sites": [["Ni", "2c", "1/3", "2/3", 0.25], ["Zr", "2b", 0, 0, 0], ["Zr", "4f", "1/3", "2/3", 0.5109], ["S", "12i", 0.014, 0.3422, 0.1299]], "relaxed_in": "r²SCAN", "before_relaxation": {"source": "a guess, made by putting other elements into another crystal's structure, and relaxing or resizing it with learned potentials", "space_group": "P-31c", "cell": {"a": 6.247, "c": 11.595}, "sites": [["Ni", "2c", "1/3", "2/3", 0.25], ["Zr", "2b", 0, 0, 0], ["Zr", "4f", "1/3", "2/3", 0.512], ["S", "12i", 0.0151, 0.3427, 0.13]]}}, "notes_on_the_results": {"notes": ["The formation energy is relative to ferromagnetic fcc Ni, ω-Zr (lower in r²SCAN than its usual form) and orthorhombic S₈.", "Another structure of this formula, one built by analogy with a form of NiTi₃S₆, in space group R-3, is level with the crystal, and has nearly the same volume.", "The relaxed crystal is itself among the listed phases, one built by analogy with a form of NiTi₃S₆."]}, "run_times": {"relaxation_and_ground_state": ["The learned potential PET-OMat, first guess at the structure, which DFT may not use (20 atoms): 9 s on 4 vCPUs (AMD EPYC).", "r²SCAN single point, 2 runs (20 atoms): 23 s (150 k-points, light settings) and 33 s (32 k-points, spin-polarised) on 4 vCPUs (Intel Xeon).", "r²SCAN single point, 13 runs (spin-polarised): from 14 s (20 atoms, 75 k-points, light settings) to 1.7 min (40 atoms, 96 k-points, light settings) on 16 vCPUs (Intel Xeon), summing to 9.3 min.", "r²SCAN relaxation, 2 runs (spin-polarised): 77 s (20 atoms, 144 k-points, 6 steps) and 2.2 min (40 atoms, 160 k-points, 4 steps) on 16 vCPUs (Intel Xeon).", "r²SCAN single point with band energies (40 atoms, 160 k-points, bands at 120 k-points, spin-polarised): 3.0 min on 16 vCPUs (Intel Xeon).", "Together these used 4.3 vCPU-hours."]}}